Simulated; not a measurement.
{"formula": "MgCoNi14", "space_group": "Amm2", "property": "plasma frequency and Fermi velocity", "method": {"name": "r²SCAN", "program": "The DFT code and BoltzTraP2 26.3.1", "known_error": "In our tests on 28 metals, its plasma frequencies missed the measured ones by 13% in the median and were mostly too high, most of all in the magnets Fe and FeSn, at 1.7 and 2.6 times the measured."}, "notes": ["BoltzTraP2 interpolated the bands from 10403 irreducible k-points. The sums over the Fermi surface are at 300 K, without spin–orbit coupling. The plasma frequency is Drude's, unscreened. All electrons are taken to have one mean free path λ, which isn't calculated. Correlations that make electrons heavier are left out.", "These are the figures of the magnetic order that is given, and can change much with that order.", "The remaining notes are on the crystal's structure and ground state.", "r²SCAN puts the magnetic metals Cr, Fe and Co too low in energy beside many of their compounds, so one that has been made can seem unstable, most of all where that element is among its competing phases.", "r²SCAN can give a metal moments that are too large, or that the real one lacks, and can choose the wrong order."], "values": {"plasma_frequency_eV": 5.24, "rms_fermi_velocity_1e5_m_per_s": 3.2, "resistivity_times_mean_free_path_1e-16_ohm_m2": 8.34, "lowest_plasma_frequency_eV": 4.8, "highest_plasma_frequency_eV": 5.48, "resistivity_times_mean_free_path_along_best_axis_1e-16_ohm_m2": 7.34, "resistivity_times_mean_free_path_along_worst_axis_1e-16_ohm_m2": 10.9, "spin_polarisation_of_current_percent": 64}, "structure": {"cell": {"a": 8.126, "b": 4.966, "c": 8.582}, "sites": [["Mg", "2a", 0, 0, 0], ["Co", "2a", 0, 0, 0.4999], ["Ni", "2b", 0.5, 0, 0.3316], ["Ni", "2b", 0.5, 0, 0.8304], ["Ni", "4c", 0.2461, 0, 0.6637], ["Ni", "4c", 0.255, 0, 0.1657], ["Ni", "4d", 0, 0.2495, 0.2506], ["Ni", "4e", 0.5, 0.2487, 0.5827], ["Ni", "8f", 0.2537, 0.2465, 0.4136]], "relaxed_in": "r²SCAN", "starting_structure": "a calculated one from the Alexandria database"}, "ground_state": {"method": "r²SCAN", "program": "dft", "energy_above_hull_meV_per_atom": 68, "magnetic_order": "ferromagnetic"}, "notes_on_the_results": {"notes": ["The plasma frequency is 5.48 eV along b, 5.42 along c and 4.80 along a, with a root mean square of 5.24.", "The resistivity times λ is 7.34 × 10⁻¹⁶ Ω m² along c, 7.58 along b and 10.9 along a, with a harmonic mean of 8.34.", "The mean plasma frequency is 4.75 eV for the majority spin and 2.23 eV for the minority spin, which add in squares. In these sums the two spins have 0.16 and 0.95 states per eV and atom, with root-mean-square velocities of 7.71 and 1.47 × 10⁵ m/s. With one relaxation time, the current's spin polarisation is 64%, in favour of the majority spin."]}, "run_times": {"this_property": ["r²SCAN single point with band energies, 76 runs (16 atoms, 1,200 k-points, spin-polarised): from 1.7 min (bands at 182 k-points) to 6.5 min (bands at 260 k-points) on 16 vCPUs, summing to 5.1 h.", "BoltzTraP2, band interpolation and Boltzmann transport, 4 runs (16 atoms): from 31 s (29 bands, 93 irreducible k-points) to 44 s (30 bands, 1,379 irreducible k-points) on 4 vCPUs (AMD EPYC), summing to 2.5 min.", "BoltzTraP2, band interpolation and Boltzmann transport, 2 runs (16 atoms, 30 bands): 98 s (3,726 irreducible k-points) and 6.9 min (10,403 irreducible k-points) on 32 vCPUs.", "Together these used 87 vCPU-hours."]}}